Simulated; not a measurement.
{"formula": "Ba2CaCl6", "space_group": "Immm", "property": "electric field gradients and quadrupole couplings", "method": {"name": "r²SCAN+rVV10", "program": "dft", "known_error": "In our tests on 74 crystals, 83 quadrupole couplings of various elements lay typically 10% from the measured ones, and within 25% four times in five, though small ones can be far off."}, "notes": ["The gradients are for atoms at rest. Vzz is the tensor's principal value of largest size. A coupling is the size of eQVzz/h, for the isotope's tabulated quadrupole moment Q (Stone, IAEA, INDC(NDS)-0833, 2021). A site's number counts its element's sites in the structure's order.", "The remaining notes are on the crystal's structure and ground state.", "The gap of a halide in r²SCAN+rVV10 is typically 25 to 35% too narrow, by our tests."], "structure": {"cell": {"a": 5.041, "b": 7.127, "c": 14.874}, "sites": [["Ba", "4i", 0, 0, 0.3358], ["Ca", "2a", 0, 0, 0], ["Cl", "4h", 0, 0.2711, 0.5], ["Cl", "8l", 0, 0.2399, 0.1577]], "relaxed_in": "r²SCAN+rVV10", "starting_structure": "a calculated one from the Alexandria database"}, "values": {"sites": {"Ba": {"Vzz_1e21_V_per_m2": -1.07, "asymmetry": 0.67, "isotope": "137Ba", "quadrupole_coupling_size_MHz": 6.13, "highest_NQR_line_MHz": 3.29}, "Ca": {"Vzz_1e21_V_per_m2": -0.58, "asymmetry": 0.58, "isotope": "43Ca", "quadrupole_coupling_size_MHz": 0.576, "highest_NQR_line_MHz": 0.119}, "Cl1": {"Vzz_1e21_V_per_m2": -1.75, "asymmetry": 0.74, "Vzz_axis": "along c", "isotope": "35Cl", "quadrupole_coupling_size_MHz": 3.47, "highest_NQR_line_MHz": 1.89}, "Cl2": {"Vzz_1e21_V_per_m2": 1.67, "asymmetry": 0.16, "Vzz_axis": "towards a neighbouring Ca", "isotope": "35Cl", "quadrupole_coupling_size_MHz": 3.3, "highest_NQR_line_MHz": 1.66}}}, "ground_state": {"method": "r²SCAN+rVV10", "program": "dft", "energy_above_hull_meV_per_atom": 45, "magnetic_order": "none"}, "notes_on_the_results": {"notes": ["By Löwdin's projections, Cl1's p orbital along the axis of Vzz holds 1.85 electrons, and the two across it 1.84 each on average; Cl2's p orbital along the axis of Vzz holds 1.84 electrons, and the two across it 1.84 each on average. These counts move charge from anions to cations, so they compare only between sites with like neighbours, and to about 0.03 electron. In our tests an imbalance of under 0.2 electron followed the gradient poorly."]}, "run_times": {"this_property": ["r²SCAN+rVV10 single point with electric field gradients (9 atoms, 144 k-points): 21 s on 4 vCPUs (Intel Xeon).", "r²SCAN+rVV10 single point (9 atoms, 144 k-points): 27 s on 4 vCPUs (Intel Xeon).", "Together these used 3.2 vCPU-minutes."]}}